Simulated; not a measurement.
{"formula": "NaLiFe2Si4O12", "space_group": "C2", "property": "magnetic ordering temperature, exchange couplings and magnons", "method": {"name": "r²SCAN+U (U = 2.5 eV on Fe) fit to collinear orders' energies, with a classical Monte Carlo", "program": "The DFT code and UppASD 6.0.2", "known_error": "On oxides and fluorides with a U it was mostly too low, and came within a quarter of the measured ordering temperature for 7 of 9 in our first test but only 1 of 11 in a second, where it gave 0.1 to 2 times the measured one, and it was far too high for a ferromagnetic iodide."}, "notes": ["The couplings are from the energies of collinear orders, with the relaxed crystal held. 15 runs were made, in cells of up to 40 atoms. The k-meshes have 24 to 45 points.", "The magnons are from linear spin-wave theory without anisotropy.", "The Curie–Weiss temperature is much rougher than an ordering temperature, and can have the wrong sign where couplings compete.", "A coupling's neighbours are the number of such pairs that an atom of its first site has, on average.", "With the same couplings, quantum spins S would have mean-field and Curie–Weiss temperatures (S + 1)/S times as large as these classical ones.", "With a U the couplings and magnons may still be too strong. Classical spins order too low, which can hide that in the temperature.", "An element's sites are numbered as they come in the structure.", "The remaining notes are on the crystal's structure and ground state.", "In our tests on oxides, the gap in r²SCAN with a U missed measured ones by 0.5 eV on average, and was about as often too wide as too narrow.", "r²SCAN+U can choose the wrong magnetic order, or give one to a crystal that really has none."], "values": {"neel_temperature_K": 18, "mean_field_temperature_K": 26, "curie_weiss_temperature_K": -31, "model_keeps_the_order": true, "magnon_bandwidth_meV": 3.0, "fastest_magnon_speed_km_per_s": 2.0, "slowest_magnon_speed_km_per_s": 0.51, "mean_spins_with_what_they_induce_μB": {"Fe1": 5.0, "Fe2": 5.0}, "chief_couplings": [{"pair": "Fe1–Fe2", "distance_Å": 3.2, "neighbours": 2, "spins": "parallel", "J_meV": -0.3}, {"pair": "Fe1–Fe2", "distance_Å": 5.38, "neighbours": 2, "spins": "opposed", "J_meV": -1.55}, {"pair": "Fe1–Fe2", "distance_Å": 6.74, "neighbours": 2, "spins": "opposed", "J_meV": -0.13}, {"pair": "Fe1–Fe1", "distance_Å": 5.3, "neighbours": 2, "spins": "parallel", "J_meV": -0.07}, {"pair": "Fe1–Fe1", "distance_Å": 6.52, "neighbours": 4, "spins": "opposed", "J_meV": -0.89}, {"pair": "Fe2–Fe2", "distance_Å": 6.52, "neighbours": 4, "spins": "opposed", "J_meV": -1.1}]}, "structure": {"cell": {"a": 9.671, "b": 8.758, "c": 5.304, "beta": 108.78}, "sites": [["Na", "2a", 0, -0.0004, 0], ["Li", "2b", 0, 0.4528, 0.5], ["Fe", "2a", 0, 0.6033, 0], ["Fe", "2b", 0, 0.8068, 0.5], ["Si", "4c", 0.2051, 0.2935, 0.9982], ["Si", "4c", 0.2067, 0.1147, 0.5013], ["O", "4c", 0.1147, 0.62, 0.3946], ["O", "4c", 0.1167, 0.7851, 0.8936], ["O", "4c", 0.1335, 0.4595, 0.9232], ["O", "4c", 0.14, 0.9462, 0.4406], ["O", "4c", 0.1461, 0.195, 0.722], ["O", "4c", 0.1462, 0.2101, 0.2208]], "relaxed_in": "r²SCAN+U (U = 2.5 eV on Fe)", "starting_structure": "a calculated one from the Materials Project"}, "ground_state": {"method": "r²SCAN+U", "program": "dft", "energy_above_hull_meV_per_atom": 4, "magnetic_order": "antiferromagnetic"}, "notes_on_the_results": {"notes": ["They are fitted to E = −Σ J e·e over pairs of unit vectors, so a positive J favours parallel spins. There are 7 couplings, out to 6.7 Å, which take in those of longer bonds. Of the couplings, 1 is too small to tell from none, and taken as none. The fit misses the energies by 0.02 meV per spin, where those energies span 7.4 meV per spin.", "All of one atom's couplings add up to: Fe1 +6.18, Fe2 +7.18 meV. In such a sum each counts as positive where it favours this order. In the model, parallel spins lie 7.3 meV per spin above this order, with the structure held.", "In the model this order is stable against every small turn, so no spiral, canting or other order lies lower."]}, "run_times": {"this_property": ["r²SCAN+U single point, 13 runs (40 atoms, spin-polarised): from 10 s to 32 s (both of those: 3×3×3 k-mesh) on 16 vCPUs, summing to 5.0 min.", "r²SCAN+U single point, 2 runs (20 atoms, 45 k-points, spin-polarised): 25 to 30 s each on 4 vCPUs (Intel Xeon).", "UppASD, classical Heisenberg Monte Carlo temperature scan with the model's ground state and spin waves (4 spins and 22 couplings per cell, supercells of some thousands of spins): 22 s on 16 vCPUs (AMD EPYC).", "Together these used 90 vCPU-minutes."]}}